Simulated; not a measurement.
{"formula": "PaNS", "space_group": "P4/nmm", "property": "elastic stiffness", "method": {"name": "r²SCAN, from the stresses under strains of about 1% with the atoms relaxed, at 0 K", "program": "dft", "known_error": "In our tests of r²SCAN on semiconductors and insulators without moments, the bulk modulus was typically 6% from the measured one (167 crystals), and the shear modulus 4%, mostly too high (57), but no tested crystal had Pa."}, "notes": ["The constants are the independent ones, in Voigt's notation, with x along a and y in the plane of a and b.", "The first three moduli are a polycrystal's, as Hill's means of Reuss's and Voigt's bounds, and they give the sound speeds and the Debye temperature. The hydrostatic bulk modulus is a single crystal's, in the limit of zero pressure. The minimum conductivity is Cahill's estimate of what vibrations alone would carry in the same solid fully disordered, at high temperature, and isn't the crystal's.", "An elastically stable crystal can still have unstable vibrations.", "The values leave out spin–orbit coupling.", "The remaining notes are on the crystal's structure and ground state.", "Few compounds of Pa have been made, so a missing competing phase is likelier than usual.", "The ground state's two gaps alone don't show whether spin–orbit coupling has inverted the bands.", "With spin–orbit coupling a gap in r²SCAN is usually too narrow, unless the bands are inverted, so it needn't be nearer the real one than the gap without."], "caution": "The crystal's structure or ground state is in some doubt; see the notes after the results.", "structure": {"origin_choice": 2, "cell": {"a": 3.839, "c": 6.673}, "sites": [["Pa", "2c", 0.25, 0.25, 0.1854], ["N", "2a", 0.75, 0.25, 0], ["S", "2c", 0.25, 0.25, 0.6317]], "relaxed_in": "r²SCAN", "starting_structure": "a calculated one from the Open Quantum Materials Database"}, "values": {"bulk_modulus_GPa": 157, "shear_modulus_GPa": 79.2, "young_modulus_GPa": 203, "poisson_ratio": 0.28, "elastically_stable": true, "elastic_constants_GPa": {"C11": 303, "C12": 99.6, "C13": 106, "C33": 204, "C44": 63.9, "C66": 118}, "density_g_per_cm3": 9.36, "hydrostatic_bulk_modulus_GPa": 154, "bulk_modulus_bounds_GPa": [154, 159], "shear_modulus_bounds_GPa": [76.2, 82.3], "universal_anisotropy_index": 0.44, "bulk_over_shear_modulus": 1.98, "young_moduli_along_x_y_z_GPa": [240, 240, 148], "linear_compressibilities_along_x_y_z_per_TPa": [1.64, 1.64, 3.19], "longitudinal_sound_speed_km_per_s": 5.3, "transverse_sound_speed_km_per_s": 2.91, "mean_sound_speed_km_per_s": 3.24, "debye_temperature_K": 380, "minimum_lattice_thermal_conductivity_W_per_m_K": 0.96}, "ground_state": {"method": "r²SCAN", "program": "dft", "energy_above_hull_meV_per_atom": 0, "magnetic_order": "none"}, "notes_on_the_results": {"notes": ["The remaining notes are on the crystal's structure and ground state.", "In r²SCAN, a gap as narrow as this crystal's is often half the real one, or less."]}, "run_times": {"this_property": ["r²SCAN relaxation in a fixed cell for the elastic constants, 4 runs (6 atoms, 3,240 k-points): from 91 s (5 steps) to 3.9 min (6 steps) on 16 vCPUs (Intel Xeon), summing to 11 min."]}}